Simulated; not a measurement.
{"formula": "Co2RuIr2", "space_group": "P-3m1", "property": "Mössbauer parameters", "of": {"nucleus": "99Ru"}, "method": {"name": "r²SCAN", "program": "dft", "known_error": "In our tests its isomer shifts missed 11 measured ones by 0.06 mm/s on average, of a range of 1.9."}, "notes": ["The parameters are for atoms at rest. Velocities are for the γ ray of 89.4 keV. The coupling is eQVzz, for the excited level's tabulated quadrupole moment Q of +231 mb (Stone, IAEA, INDC(NDS)-0833, 2021).", "The hyperfine field rests on the calculated magnetic order, leaves out its orbital and dipolar parts, which can be as large, and isn't given as a value. In our tests on two oxides, with parallel spins, it was 0.9 and 2.9 times the measured one.", "The isomer shift is against Ru metal, from the density at the nucleus by a straight line that is fitted to the measured shifts of 11 sites. Four of those are complex ions, which we calculated in salts of our own choice. We haven't compared this nucleus's calculated couplings with measured ones.", "Spin–orbit coupling is left out, which can move the gradients at and beside Ir. In our tests it moved some heavy elements' by next to nothing, and Bi's in Bi₂Se₃ by over half.", "The gradients are those of the magnetic state, whose order, uneven filling of the orbitals or slight distortion can give a site a gradient or an asymmetry that the structure's symmetry forbids.", "The remaining notes are on the crystal's structure and ground state.", "r²SCAN puts the magnetic metals Cr, Fe and Co too low in energy beside many of their compounds, so one that has been made can seem unstable, most of all where that element is among its competing phases.", "r²SCAN can give a metal moments that are too large, or that the real one lacks, and can choose the wrong order."], "caution": "The crystal's structure or ground state is in some doubt; see the notes after the results.", "structure": {"cell": {"a": 2.661, "c": 10.542}, "sites": [["Co", "2d", "1/3", "2/3", 0.4113], ["Ru", "1a", 0, 0, 0], ["Ir", "2d", "1/3", "2/3", 0.7913]], "relaxed_in": "r²SCAN", "starting_structure": "a calculated one from the Alexandria database"}, "values": {"sites": {"Ru": {"isomer_shift_mm_per_s": -0.07, "quadrupole_coupling_mm_per_s": 0.04, "Vzz_1e21_V_per_m2": 0.58, "asymmetry": 0, "Vzz_axis": "along c", "contact_hyperfine_field_T": null}}}, "ground_state": {"method": "r²SCAN", "program": "dft", "energy_above_hull_meV_per_atom": 62, "magnetic_order": "antiferromagnetic", "kind_of_order_is_decided_in_this_method": false}, "notes_on_the_results": {"notes": ["At Ru the calculation gives a contact hyperfine field of zero.", "By Löwdin's projections, Ru's d orbitals hold 7.20 electrons, and dxy + dx²−y² − (dxz + dyz)/2 − dz² is +0.05, with z along the axis of Vzz. These counts move charge from anions to cations, so they compare only between sites with like neighbours, and to about 0.03 electron. A positive imbalance makes Vzz more positive, but uneven p orbitals, which aren't counted, often outweigh it.", "The remaining notes are on the crystal's structure and ground state.", "The magnetic order is undecided, since the lowest states are too close to rank with confidence."]}, "run_times": {"this_property": ["r²SCAN single point with electric field gradients, 2 runs (10 atoms, spin-polarised): 34 s (1,521 k-points) and 74 s (3,844 k-points) on 16 vCPUs (AMD EPYC).", "r²SCAN single point (10 atoms, 900 k-points, spin-polarised): 38 s on 16 vCPUs (AMD EPYC).", "Together these used 39 vCPU-minutes."]}}